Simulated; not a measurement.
{"formula": "La8Al2Ge", "space_group": "C2/m", "property": "orbital make-up of the electronic states", "method": {"name": "r²SCAN, with Löwdin's projections of the states", "program": "our DFT code", "known_error": "In our tests on 61 crystals, our DFT code and VASP agreed within 0.05 eV on a centre and 1 point on a share nine times in ten, but another choice of orbitals often changes a share by 10 to 60% of itself, and typically moves a centre by 0.1 eV, or by 0.3 for an early metal's d and 0.7 for a metal's p."}, "notes": ["Our DFT code projects the states on free atoms' orbitals, made orthogonal by Löwdin's method, and our own script averages over energy, so counts and shares are approximate.", "A shell's centre is the mean energy of the middle 80% of its filled states, over all its element's atoms, and its marks are the means around their 10% and 90% points. Its count includes its share of the bonds, so a formally empty shell has one too.", "Energies are from the Fermi level, and states are counted down to −12 eV, or −17 for La 5d, Al 3p, Ge 4s and Ge 4p. A shell may have gaps between its marks, so its centre is a mean and needn't be a level. Weight in a distant band can pull a mark far out, and the centre too.", "Densities of states are of both spins, and are converged to about 5%, except beside narrow peaks and in dips. Those at the Fermi level are averaged over about 0.1 eV, so beside a steep edge they take in its tail.", "The rest of the states lies in shells that aren't named, such as most elements' outer s, or in no orbital, as between the atoms. Most metals' empty p shells aren't projected on, so their neighbours' counts and shares take in part of that weight.", "The d shell of La is wide enough to take in part of the neighbours' states, so its weight in the filled states and at the Fermi level can be too high.", "The f shell of La is empty in the free atom, so its count is mixed in from other states, and its weight in the filled states and at the Fermi level depends much on the projection."], "structure": {"cell": {"a": 19.15, "b": 5.382, "c": 6.987, "beta": 107.4}, "sites": [["La", "4i", 0.0896, 0, 0.4567], ["La", "4i", 0.1555, 0, 0.9682], ["La", "4i", 0.2837, 0, 0.7143], ["La", "4i", 0.5006, 0, 0.2343], ["Al", "4i", 0.3288, 0, 0.2826], ["Ge", "2a", 0, 0, 0]], "relaxed_in": "r²SCAN", "starting_structure": "a calculated one from the Alexandria database"}, "values": {"filled_shells": {"La 5d": {"electrons_per_atom": 2.3, "centre_eV": -1.28, "lower_mark_eV": -3.8, "upper_mark_eV": -0.3}, "La 4f": {"electrons_per_atom": 0.1, "centre_eV": -0.9, "lower_mark_eV": -2.6, "upper_mark_eV": -0.1}, "Al 3p": {"electrons_per_atom": 2.1, "centre_eV": -1.32, "lower_mark_eV": -2.2, "upper_mark_eV": -0.5}, "Ge 4s": {"electrons_per_atom": 1.3, "centre_eV": -8.13, "lower_mark_eV": -8.2, "upper_mark_eV": -7.8}, "Ge 4p": {"electrons_per_atom": 2.8, "centre_eV": -2.1, "lower_mark_eV": -2.6, "upper_mark_eV": -0.9}}, "states_at_the_fermi_level_per_eV_per_atom": 0.84, "mean_states_per_eV_per_atom_in_ranges_from_the_fermi_level": {"−1.5 to 0 eV": 1.04, "−0.3 to 0 eV": 0.91, "0 to 0.3 eV": 0.99, "0 to 1.5 eV": 1.46}, "shares_at_the_fermi_level_percent": {"La 5d": 74, "La 4f": 9, "Al 3p": 5, "Ge 4p": 3, "the rest": 10}, "states_at_the_fermi_level_per_eV_per_atom_of_its_element": {"La 5d": 0.85, "La 4f": 0.099, "Al 3p": 0.24, "Ge 4s": 0.02, "Ge 4p": 0.24}}, "ground_state": {"method": "r²SCAN", "program": "our DFT code", "energy_above_hull_meV_per_atom": 60, "magnetic_order": "none"}, "notes_on_the_results": {"notes": ["Within 1.5 eV of the Fermi level the density of states, per eV and atom and averaged over about 0.1 eV, is highest (2.50) at the upper end of that range. Within 1.5 eV of the Fermi level it is lowest (0.82) at −0.05 eV."]}, "run_times": {"this_property": ["Our DFT code, r²SCAN single point with density of states (11 atoms, 294 k-points, 1,690-point k-mesh for the density of states): 89 s on 16 vCPUs (AMD EPYC)."]}}